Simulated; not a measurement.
{"formula": "In2AlN3", "space_group": "Cmc2_1", "property": "point defect", "of": {"defect": "Fe on In's site"}, "method": {"name": "r²SCAN supercell at one k-point, searched from several starting structures in PBEsol, relaxed in VASP, given its energies by single points in our DFT code, corrected for its size, and set against HSE06's band edges", "program": "VASP 6.6.1 for the supercells' structures, with our DFT code for their energies, our DFT code for the band edges and the permittivity, and pydefect 0.10.1 for the correction", "known_error": "Twenty-nine levels of Ti to Cu, nearly all in tetrahedral semiconductors, were 0.2 eV from measured ones on average, but both in gaps of over 3.5 eV were 0.8 too high; formation energies were 0.5 eV off for Schottky and Frenkel pairs, nearly all in halides, and a like calculation of neutral oxygen vacancies was 0.8 eV off. All those tests but the oxygen vacancies' had VASP's energies for the supercells, and not our DFT code's. The cells weren't relaxed again in our DFT code, which would usually change the energies only slightly. A capture's relaxation and emission peak are more sensitive to that."}, "notes": ["Charges from +3 to −3 were calculated, in a supercell of 72 atoms whose images lie 10.2 Å apart. There, at one mean-value k-point, away from Γ, VASP relaxed 34 defect structures with PBEsol, and then, with r²SCAN, the best at each charge that the defect held. A relaxation stops, often at its first step in the second functional, once it is predicted to gain under 4 meV more in the first or 8 meV in the second, and that gain is counted. One that runs out of steps may have up to 50 meV left. The size correction (after Kumagai and Oba) uses a static permittivity of 10.5 to 12.1 by axis.", "The remaining notes are on the crystal's structure and ground state.", "The gap in r²SCAN is typically 20 to 30% too narrow, by our tests."], "caution": "Some of these results are doubtful; see the notes after them.", "values": {"host_band_gap_eV": 2.06, "stable_charges": [3, 2, 1, 0], "transition_levels": [{"charges": "+3/+2", "above_valence_band_eV": 0.1, "below_conduction_band_eV": 1.96}, {"charges": "+2/+1", "above_valence_band_eV": 0.29, "below_conduction_band_eV": 1.77}, {"charges": "+1/0", "above_valence_band_eV": 0.57, "below_conduction_band_eV": 1.49}], "formation_energy_with_fermi_level_at_valence_band_top_eV": {"+3": -0.24, "+2": -0.13, "+1": 0.15, "0": 0.72, "-1": 3.65}, "formation_energy_with_fermi_level_in_mid_gap_eV": 0.72, "growth_for_these_energies": {"chemical_potentials_from_elements_at_0_K_eV": {"Fe": -0.1, "In": 0.0}, "in_equilibrium_with": ["the phases into which the crystal would decompose, in its place", "elemental In", "solid InN from the Materials Project", "solid FeN from the Materials Project"]}, "unpaired_electrons": {"+3": 2, "+2": 3, "+1": 4, "0": 5}, "capture_of_a_carrier": {"charge_before": 1, "captures": "electron", "zero_phonon_line_eV": 1.49, "relaxation_energy_eV": null, "mean_phonon_energy_meV": null, "huang_rhys_factor": null, "classical_barrier_to_nonradiative_capture_eV": null, "emission_peak_if_radiative_eV": null, "emission_width_at_300_K_eV": null}}, "structure": {"cell": {"a": 10.206, "b": 5.874, "c": 5.442}, "sites": [["In", "8b", 0.1619, 0.1736, 0], ["Al", "4a", 0, 0.341, 0.4976], ["N", "4a", 0, 0.3681, 0.1487], ["N", "8b", 0.1512, 0.1817, 0.601]], "relaxed_in": "r²SCAN", "starting_structure": "a calculated one from the Alexandria database"}, "ground_state": {"method": "r²SCAN", "program": "our DFT code", "energy_above_hull_meV_per_atom": 12, "magnetic_order": "none"}, "notes_on_the_results": {"notes": ["Aligned by the mean electrostatic potential, HSE06's valence-band top lies 0.55 eV below r²SCAN's, and its conduction-band bottom 0.13 eV above r²SCAN's, whose gap is 1.38 eV with the supercell's settings. Unless it is said below, a deep level stays put while those edges move, so its depth changes by that edge's shift.", "The formation energies and levels are from single points in our DFT code with r²SCAN, at the same k-point, on the structures that VASP relaxed: the perfect cell's and the defect's at charges of +3, +2, +1, 0 and −1. The elements' energies are our DFT code's too, as the chemical potentials are. The structures, the spins, the orbitals that decide which states count and the relaxation that follows a capture are VASP's. So are r²SCAN's own gap and band edges above. Any other structure's energy is VASP's, plus the two codes' difference at the nearest of those charges.", "At a charge of 0, with five unpaired electrons and 85% of the atoms' spin on one Fe, it has 4 N at 2.00 to 2.03 Å, where In had 4 N at 2.17 Å. At a charge of +1, with four unpaired electrons and 89% of the atoms' spin on one Fe, it has 4 N at 1.90 to 1.99 Å, where In had 4 N at 2.17 Å. At a charge of +2, with three unpaired electrons and 89% of the atoms' spin on one Fe, it has 4 N at 1.84 to 1.89 Å, where In had 4 N at 2.17 Å. At a charge of +3, with two unpaired electrons and 87% of the atoms' spin on one Fe, it has 4 N at 1.78 to 1.83 Å, where In had 4 N at 2.17 Å.", "By these energies the crystal can't form from N₂ at 1000 K and 1 bar (−1.03 eV for N), so, of the growths that its competing phases allow, the one that needs the least of that gas is taken, whether or not it is the best. These energies put the crystal 12 meV per atom above its competing phases of other formulas, which is within the functional's error, so it is taken as level with them, which narrows the chemical potentials' range or fixes them.", "At a charge of +1 the defect can capture an electron from the conduction-band bottom, which frees 1.49 eV. The energy that the atoms then give to phonons is too sensitive to the small forces that were left on the initial structure, so it isn't given, and nor is what follows from it. Any error in HSE06's gap passes into these energies. Transitions within Fe's own d or f shells weren't calculated.", "Where Fe has a partly filled d or f shell, its levels are less sure, since r²SCAN misplaces such a shell. That near the valence-band top, and at so high a charge, (+3/+2) and (+2/+1) may not lie in the gap at all, given the error of the correction for the cell's size.", "With the Fermi level less than 0.08 eV above the valence-band top its energy is below zero, so it would form until it had pushed the Fermi level back.", "The level (+3/+2) lies inside r²SCAN's own valence band, and would leave the gap if it moved with that edge to HSE06's. The level (+2/+1) lies inside r²SCAN's own valence band, and would leave the gap if it moved with that edge to HSE06's. The charge +2 is stable by only 0.09 eV, which is within this method's error, so it may not be stable at all. Only the nearest neighbours are listed, so longer bonds may be left out."]}, "run_times": {"this_property": ["Our DFT code, r²SCAN single point, 7 runs: from 8 s (12 atoms, 72 k-points) to 68 s (72 atoms, 1 k-point, spin-polarised, charged cell) on 4 vCPUs (Intel Xeon), summing to 4.8 min.", "Our DFT code, HSE06 single point with band energies (12 atoms, 90 k-points, bands at 1 k-point): 50 s on 16 vCPUs (AMD EPYC).", "Our DFT code, r²SCAN single point with band energies (12 atoms, 150 k-points, bands at 4 k-points): 12 s on 4 vCPUs (AMD EPYC).", "Our DFT code, r²SCAN DFPT Γ-point phonons, permittivity and Born charges with their ground state (12 atoms, 144 k-points, 576-point k-mesh for the density and further k-points of its own for the field's response): 8.1 min on 4 vCPUs (Intel Xeon 6975P-C).", "pydefect, finite-size charge corrections, 40 runs: 2 to 3 s each on 4 vCPUs, summing to 83 s.", "Its runs, timed or not, include those on the perfect crystal, and any on an element, but not those behind its hull of competing phases."]}}